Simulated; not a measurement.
{"formula": "Sc2PtAuGa4", "space_group": "Amm2", "property": "Bader charges", "method": {"name": "r²SCAN, with Bader's analysis of the density", "program": "our DFT code", "known_error": "In our tests on over 100 crystals, our DFT code's and VASP's mean charges of an element differed by 0.01 e in the median, and by about 0.3 e at most, in perchlorates, where our DFT code's match a calculation with all the electrons."}, "notes": ["A Bader charge is not an oxidation state: in a salt it's usually smaller, and in an alloy it also counts how the atoms share the space.", "Our own script averages the atoms' charges, and gives any maximum of the density on a bond between two like atoms of a non-metal or metalloid to those atoms.", "Electrons between the atoms, as in an electride, count as an atom's unless the density has a maximum there.", "The values leave out spin–orbit coupling."], "values": {"mean_charges_e": {"Sc": 1.59, "Pt": -1.7, "Au": -1.52, "Ga": 0.01}, "mean_basin_volumes_Å3": {"Sc": 11.6, "Pt": 24.5, "Au": 24.3, "Ga": 16.3}}, "structure": {"cell": {"a": 6.521, "b": 4.271, "c": 9.849}, "sites": [["Sc", "2a", 0, 0, 0], ["Sc", "2b", 0.5, 0, 0.1684], ["Pt", "2a", 0, 0, 0.2868], ["Au", "2b", 0.5, 0, 0.8795], ["Ga", "4c", 0.1979, 0, 0.7077], ["Ga", "4c", 0.2944, 0, 0.4581]], "relaxed_in": "r²SCAN", "starting_structure": "a calculated one from the Open Quantum Materials Database"}, "ground_state": {"method": "r²SCAN", "program": "our DFT code", "energy_above_hull_meV_per_atom": 0, "magnetic_order": "none"}, "run_times": {"this_property": ["Our DFT code, r²SCAN single point with Bader charges (8 atoms, 600 k-points): 48 s on 4 vCPUs (AMD EPYC)."]}}